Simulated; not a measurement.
{"formula": "Sr14Sn3As12", "space_group": "R3", "property": "Mössbauer parameters", "of": {"nucleus": "119Sn"}, "method": {"name": "r²SCAN+rVV10", "program": "dft", "known_error": "In our tests its isomer shifts missed 27 measured ones by 0.12 mm/s on average, and its splittings were typically a quarter off, and too large for tin(II)."}, "notes": ["The parameters are for atoms at rest. Velocities are for the γ ray of 23.87 keV. The splitting has the sign of eQVzz, for the excited level's tabulated quadrupole moment Q of −132 mb (Stone, IAEA, INDC(NDS)-0833, 2021). A site's number counts its element's sites in the structure's order.", "The isomer shift is against CaSnO₃ or SnO₂, from the density at the nucleus by a straight line that is fitted to the measured shifts of 27 sites. How well it ranks similar crystals hasn't been tested.", "Spin–orbit coupling is left out, which can move the gradients at and beside Sn. In our tests it moved some heavy elements' by next to nothing, and Bi's in Bi₂Se₃ by over half.", "The remaining notes are on the crystal's structure and ground state.", "The gap in r²SCAN+rVV10 is typically 20 to 30% too narrow, by our tests."], "values": {"sites": {"Sn1": {"isomer_shift_mm_per_s": 1.92, "quadrupole_splitting_mm_per_s": 0.71, "Vzz_1e21_V_per_m2": -8.58, "asymmetry": 0, "Vzz_axis": "along c (towards a neighbouring Sn)"}, "Sn2": {"isomer_shift_mm_per_s": 1.76, "quadrupole_splitting_mm_per_s": -0.27, "Vzz_1e21_V_per_m2": 3.23, "asymmetry": 0, "Vzz_axis": "along c (towards a neighbouring Sn)"}, "Sn3": {"isomer_shift_mm_per_s": 2.56, "quadrupole_splitting_mm_per_s": 0.94, "Vzz_1e21_V_per_m2": -11.3, "asymmetry": 0, "Vzz_axis": "along c"}}, "mean_isomer_shift_mm_per_s": 2.08}, "structure": {"cell": {"a": 13.058, "c": 17.267}, "sites": [["Sr", "3a", 0, 0, 0], ["Sr", "3a", 0, 0, 0.2139], ["Sr", "9b", 0.0423, 0.4435, 0.8244], ["Sr", "9b", 0.046, 0.5951, 0.5825], ["Sr", "9b", 0.0476, 0.5972, 0.0881], ["Sr", "9b", 0.0721, 0.4771, 0.3423], ["Sn", "3a", 0, 0, 0.4011], ["Sn", "3a", 0, 0, 0.5653], ["Sn", "3a", 0, 0, 0.792], ["As", "9b", 0.1605, 0.7094, 0.768], ["As", "9b", 0.1671, 0.4629, 0.0086], ["As", "9b", 0.1694, 0.7205, 0.2627], ["As", "9b", 0.1705, 0.4564, 0.5278]], "relaxed_in": "r²SCAN+rVV10", "starting_structure": "a calculated one from the Materials Project"}, "ground_state": {"method": "r²SCAN+rVV10", "program": "dft", "energy_above_hull_meV_per_atom": 0, "magnetic_order": "none"}, "notes_on_the_results": {"notes": ["By Löwdin's projections, Sn1's valence shell holds 1.26 s and 2.43 p electrons, of which the p orbital along the axis of Vzz holds 0.89 electrons, and the two across it 0.77 each on average; Sn2's valence shell holds 1.23 s and 2.33 p electrons, of which the p orbital along the axis of Vzz holds 0.80 electrons, and the two across it 0.77 each on average; Sn3's valence shell holds 1.51 s and 2.24 p electrons, of which the p orbital along the axis of Vzz holds 0.87 electrons, and the two across it 0.68 each on average. These counts move charge from anions to cations, so they compare only between sites with like neighbours, and to about 0.03 electron. In our tests an imbalance of under 0.2 electron followed the gradient poorly. In a few test crystals an s electron was worth about +3.6 mm/s of shift, and a p electron −0.4."]}, "run_times": {"this_property": ["r²SCAN+rVV10 single point with electric field gradients (29 atoms, 54 k-points): 22 s on 16 vCPUs (AMD EPYC).", "r²SCAN+rVV10 single point (29 atoms, 54 k-points): 36 s on 16 vCPUs (AMD EPYC).", "Together these used 15 vCPU-minutes."]}}